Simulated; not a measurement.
{"formula": "MgMnSb", "space_group": "P4/nmm", "property": "band gap", "method": {"name": "HSE06, without phonons or spin–orbit coupling", "program": "dft", "known_error": "In our tests HSE06 closed several narrow gaps, of up to 0.3 eV, and an optical one of 0.75 eV. A zero can also be false where the real crystal has a lower symmetry."}, "notes": ["The run keeps the crystal's symmetry, so it could miss a gap that needs orbitals or charges to order.", "The remaining notes are on the crystal's structure and ground state.", "r²SCAN can give a metal moments that are too large, or that the real one lacks, and can choose the wrong order.", "r²SCAN's large moments on Mn made several metals' volumes over 5% too large in our tests."], "caution": "The crystal's structure or ground state is in some doubt; see the notes after the results.", "values": {"band_gap_eV": 0.0}, "structure": {"origin_choice": 2, "cell": {"a": 4.315, "c": 6.718}, "sites": [["Mg", "2c", 0.25, 0.25, 0.3085], ["Mn", "2a", 0.75, 0.25, 0], ["Sb", "2c", 0.25, 0.25, 0.7389]], "relaxed_in": "r²SCAN", "starting_structure": "a calculated one from the Alexandria database"}, "ground_state": {"method": "r²SCAN", "program": "dft", "energy_above_hull_meV_per_atom": 34, "band_gap_eV": 0.0, "band_gap_with_spin_orbit_eV": 0.0, "magnetic_order": "antiferromagnetic"}, "notes_on_the_results": {"notes": ["The remaining notes are on the crystal's structure and ground state.", "In its magnetic order, a distortion strains the crystal by up to 2.3% and shifts atoms by up to 0.09 Å, which is averaged out in the structure that is given."]}, "run_times": {"this_property": ["HSE06 single point with band energies (12 atoms, 72 k-points, bands at 10 k-points, spin-polarised): 1.8 min on 16 vCPUs (Intel Xeon).", "HSE06 single point (12 atoms, 72 k-points, spin-polarised): 95 s on 16 vCPUs (Intel Xeon).", "Together these used 54 vCPU-minutes."]}}